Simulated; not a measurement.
{"formula": "RaGd2F8", "space_group": "C2/m", "property": "refractive index and optical absorption", "method": {"name": "r²SCAN by independent particles, moved to HSE06's gap, without excitons, local fields, phonons or spin–orbit coupling", "program": "dft", "known_error": "We have no test on magnets, and in our tests on 54 other crystals with direct gaps over 1.2 eV, it missed the refractive index measured below the gap by 3% on average."}, "notes": ["In a magnet one shift for all transitions is crude, and those within an ion's own shell, which colour many such crystals, are missing. r²SCAN misplaces the f levels of Gd, so the transitions from or to them are unreliable.", "Spin–orbit coupling, which is left out, narrows the band gap by an estimated 0.23 eV, and may move the onsets by as much.", "The onsets rest on HSE06's gap, which is too narrow in such halides, and leave out excitons, which lower a real edge and so take back part of that error. In our tests on five, that gap lay from 1.5 eV under the measured edge of absorption to 0.3 above it.", "Coordinates of k are in the reciprocal axes of the conventional cell.", "The remaining notes are on the crystal's structure and ground state.", "Nearly all the compounds of Ra from which the hull is built are copies of like elements' compounds, so a missing competing phase is likelier than usual.", "The gap of a halide in r²SCAN is typically 25 to 35% too narrow, by our tests.", "With spin–orbit coupling a gap in r²SCAN is usually too narrow, so it needn't be nearer the real one than the gap without.", "r²SCAN can choose the wrong magnetic order, or give one to a crystal that really has none."], "caution": "The crystal's structure or ground state is in some doubt; see the notes after the results.", "values": {"refractive_index_at_long_wavelengths": 1.55, "electronic_permittivity": 2.41, "refractive_index_at_589_nm": 1.56, "refractive_index_at_589_nm_by_polarisation": {"at 36° from c": 1.55, "at 27° from a": 1.56, "along b": 1.57}, "birefringence_at_long_wavelengths": 0.016, "birefringence_at_589_nm": 0.016, "abbe_number": 110, "onset_of_direct_absorption_at_1_per_μm_eV": 9.19, "onset_above_band_gap_eV": 0.18, "onset_of_direct_absorption_at_10_per_μm_eV": 9.58, "direct_absorption_at_589_nm_per_μm": 0, "efficiency_of_an_ideal_solar_cell_0.5_μm_thick_by_direct_absorption_percent": 0.0}, "structure": {"cell": {"a": 7.122, "b": 10.763, "c": 4.358, "beta": 99.4}, "sites": [["Ra", "2a", 0, 0, 0], ["Gd", "4h", 0, 0.3244, 0.5], ["F", "4g", 0, 0.2604, 0], ["F", "4i", 0.3933, 0, 0.2246], ["F", "8j", 0.1865, 0.1408, 0.5593]], "relaxed_in": "r²SCAN", "starting_structure": "a guess, made by putting other elements into another crystal's structure, with its cell estimated from like compounds, by learned potentials and a fit to DFT's volumes"}, "ground_state": {"method": "r²SCAN", "program": "dft", "energy_above_hull_meV_per_atom": 0, "magnetic_order": "ferromagnetic", "kind_of_order_is_decided_in_this_method": false}, "notes_on_the_results": {"notes": ["Every transition is moved up by 2.52 eV, which makes the least direct gap 9.12 eV, as in HSE06. The band gap in HSE06 is 9.01 eV, and without phonons nothing is absorbed between the two.", "The transition across r²SCAN's least direct gap, at the zone-boundary point k = (0, 1, 0.5), is forbidden or nearly so: its Kane energy 2|p|²/m is under 0.01 eV. The first transition at that point whose mean Kane energy is 1 eV or more lies 2.24 eV higher.", "The polarisations' onsets lie close together: their spread, from where one reaches 1 per μm to where all do, is 0.02 eV.", "Up to 16 eV, the mean ε₂, smoothed by 0.1 eV, has peaks of 0.50 at 9.8 eV and 4.1 at 13.7 eV.", "The remaining notes are on the crystal's structure and ground state.", "The magnetic order is undecided, since the lowest states are too close to rank with confidence.", "The gap depends on the order: in r²SCAN and on the same k-points, another state, with opposed spins and no net moment, has a gap that is 0.14 eV wider."]}, "run_times": {"this_property": ["HSE06 single point with band energies (11 atoms, 36 k-points, bands at 6 k-points, spin-polarised): 40 s on 16 vCPUs (Intel Xeon).", "r²SCAN single point with independent-particle optics, 2 runs (11 atoms, 288 k-points, spin-polarised): 67 s (1 k-point for the optics, 56 empty bands) and 8.9 min (69 empty bands, k·p interpolation between the k-points) on 16 vCPUs (Intel Xeon).", "Together these used 2.9 vCPU-hours."]}}